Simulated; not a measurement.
{"formula": "Zr2ON2", "space_group": "C2", "property": "spin–orbit splittings at the band edges", "method": {"name": "r²SCAN with spin–orbit coupling", "program": "dft", "known_error": "In our tests on 11 semiconductors with no atom heavier than tellurium, r²SCAN's split-off energies were typically 5% under the measured ones (in Carrier and Wei, arXiv:cond-mat/0403409), while its gaps are usually too narrow, and its spin splittings have had only one test against measurement (Sakano et al., arXiv:1205.3005)."}, "notes": ["The bands, and so the gap, were made self-consistent with spin–orbit coupling, with no atom moved.", "Coordinates of k are in the reciprocal axes of the conventional cell.", "The remaining notes are on the crystal's structure and ground state.", "The gap in r²SCAN is typically 20 to 30% too narrow, by our tests."], "structure": {"cell": {"a": 9.627, "b": 5.474, "c": 10.334, "beta": 108.71}, "sites": [["Zr", "4c", 0.0571, 0, 0.1624], ["Zr", "4c", 0.0611, 0.4871, 0.6619], ["Zr", "4c", 0.2012, 0.9952, 0.5881], ["Zr", "4c", 0.2087, 0.4946, 0.0866], ["O", "2a", 0, 0.3115, 0], ["O", "2b", 0, 0.8209, 0.5], ["O", "4c", 0.0972, 0.6625, 0.2589], ["N", "4c", 0.1042, 0.1571, 0.7572], ["N", "4c", 0.1472, 0.8565, 0.0024], ["N", "4c", 0.1507, 0.3634, 0.5054], ["N", "4c", 0.2466, 0.2136, 0.2507]], "relaxed_in": "r²SCAN", "starting_structure": "a calculated one from the Materials Project"}, "values": {"r²SCAN_gap_without_the_coupling_eV": 2.39, "r²SCAN_gap_with_the_coupling_eV": 2.39, "valence_top_at": "near k = (0, 0.5, 0)", "conduction_bottom_at": "near k = (0, 0.56, 0)", "valence_spin_splitting_meV": 8, "conduction_spin_splitting_meV": 8}, "ground_state": {"method": "r²SCAN", "program": "dft", "energy_above_hull_meV_per_atom": 87, "magnetic_order": "none"}, "notes_on_the_results": {"notes": ["Without the coupling, neither edge is a threefold level that lies clear of the other bands, so no split-off energy is given.", "Spins at the valence edge: the band's two branches lie 7.6 meV apart. The edge is a valley away from the k-points at which time reversal makes them meet, so it has no linear coefficient.", "Spins at the conduction edge: the band's two branches lie 7.7 meV apart. The edge is a valley away from the k-points at which time reversal makes them meet, so it has no linear coefficient. Of such points the band comes nearest to the edge at the zone-boundary point k = (1, 0, 0), 39 meV higher, near which its branches part by 2αk, with α of 0.07 eV Å roughly along [1 0 −3] and next to nothing across it.", "The remaining notes are on the crystal's structure and ground state.", "The crystal lies 87 meV per atom above another structure of this formula, one from the Materials Project in space group P1."]}, "run_times": {"this_property": ["r²SCAN+SOC single point with band energies (20 atoms, 50 k-points, with a search for the band edges over many further k-points): 1.9 min on 16 vCPUs (Intel Xeon)."]}}